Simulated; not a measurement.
{"material": "amorphous Si₉₃La₇ oxide", "family": "silicate glasses and oxynitrides", "design": {"base": "Si", "second": "La", "second_percent": 7, "third": null, "third_percent": 0, "fourth": null, "fourth_percent": 0, "nitrogen": 0}, "nominal_atomic_percent": {"La": 2.36, "O": 66.27, "Si": 31.37}, "method": "The learned potential PET-MAD-S 1.6 cooled 6 melts of about 100 atoms (starting temperature 4100 to 4500 K) at 91 to 99 K/ps, with its pressure corrected to DFT's, to 45% of their starting temperature, and then to 300 K in a few ps. r²SCAN+rVV10 then relaxed each glass's atoms and volume at 0 K. Springs kept the hot anions from pairing. So fast a quench leaves more disorder than a real glass has, and the composition may really crystallise or unmix. VASP then calculated the cells in r²SCAN+rVV10 at one k-point, without spin. A cell counts as relaxed if no force is over 0.15 eV/Å. A learned potential proposes how the ions follow a strain or a field, and directions in which it slides are pinned. That can leave one cell's modulus a fifth too high. The moduli are Voigt's averages, an upper bound. Neighbours are counted within 1.32 times the cation's usual distance to its three nearest anions, and their means are over the cations. The mean bond length averages each kind of bond's median. The formation energy is from the elements' crystals and molecules, whose runs had their own cutoff and k-meshes, with no correction. ε∞ and the Born charges are plain r²SCAN's. The spectrum is VASP's r²SCAN+U, with a U of 3 eV on La's 4f shell, in Dudarev's form. It is of independent electrons on a 2×2×2 mesh, with the empty bands raised by HSE06's shift from r²SCAN+U's levels. Tauc's line is fitted where α is 30,000 to 200,000 per cm, and no gap is given where it ends well below the cells' lowest transitions. The index is at 633 nm, from ε∞ in a finite field, with that spectrum's dispersion.", "check_against_measurements": {"summary": "Against measurements on dense films and bulk glasses of oxides and oxynitrides, this method's mean error, and its root-mean-square error in a change, were: density 1% low and 5% (45 cases); Young's modulus 18% low and 21% (29 cases); index 1% high and 3% (34 cases); dielectric constant κ 3% low and 37% (76 cases); Tauc gap 13% low and 23% (31 cases, and 1 with no value). Over amorphous materials of all sorts, they were 1% high and 2% for 50 bond lengths, and 1% high and 13% for 53 coordination numbers. No formation energy or thermal conductivity was compared. Those cases had no U on La, so the Tauc gap and the index with it haven't been compared with measurements.", "properties": {"density": {"bar": "met", "least_change_taken_as_resolved": "12%"}, "Young's modulus": {"bar": "missed, with an error in a change of 21% (23% among films), against a bar of 11% and 64% for predicting no change", "least_change_taken_as_resolved": "26%"}, "refractive index": {"bar": "missed, with an error in a change of 4.1% among films, against a bar of 3.5% and 19% for predicting no change", "least_change_taken_as_resolved": "7%"}, "dielectric constant κ": {"bar": "missed, with an error in a change of 37% (45% among films), against a bar of 15% and 90% for predicting no change", "least_change_taken_as_resolved": "57%"}, "Tauc gap": {"bar": "missed, with an error in a change of 23%, against a bar of 9% and 39% for predicting no change", "least_change_taken_as_resolved": "26%"}, "mean bond length": {"bar": "missed, with an error in a change of 2.7% among films, against a bar of 2% and 22% for predicting no change", "least_change_taken_as_resolved": "4%"}, "mean coordination number": {"bar": "missed, with an error in a change of 13% (15% among films), against a bar of 10% and 69% for predicting no change", "least_change_taken_as_resolved": "17%"}}}, "density_g_per_cm3": {"mean": 2.483, "standard_error": 0.08, "cells": 6}, "youngs_modulus_gpa": {"mean": 65.505, "standard_error": 2.292, "cells": 6}, "refractive_index": {"mean": 1.494, "standard_error": 0.023, "cells": 4}, "static_dielectric_constant": {"mean": 5.316, "standard_error": 0.956, "cells": 4}, "tauc_gap_ev": {"mean": 6.775, "standard_error": 0.132, "cells": 4}, "mean_coordination": {"mean": 4.104, "standard_error": 0.033, "cells": 6}, "mean_bond_length_angstrom": {"mean": 1.695, "standard_error": 0.019, "cells": 6}, "formation_energy_ev_per_atom": {"mean": -3.018, "standard_error": 0.011, "cells": 6}, "reuss_lower_bound_on_youngs_modulus_gpa": 59.31, "neighbours": {"La": {"O": {"number": 5.429, "median_distance_angstrom": 2.431}}, "O": {"La": {"number": 0.191, "median_distance_angstrom": 2.431}, "Si": {"number": 1.897, "median_distance_angstrom": 1.62}}, "Si": {"O": {"number": 4.005, "median_distance_angstrom": 1.62}}}, "spectrum": {"note": "Near and below the gap it includes the defect states that so fast a quench leaves.", "photon_energy_ev": [5.8, 6.3, 6.8, 7.3, 7.8, 8.3, 8.8, 9.3, 9.8], "epsilon_2": [0.0, 0.002, 0.024, 0.073, 0.193, 0.403, 0.666, 0.804, 1.042]}, "notes_on_the_results": {"remarks": ["HSE06's highest filled and lowest empty levels at Γ, which may be a defect's, lie 6.57, 6.09, 6.53, 5.96 eV apart in the cells. It puts the six levels on each side of the gap 1.17 eV further apart, on average, than r²SCAN+U does.", "Tauc's line is fitted to the cells' mean r²SCAN+U spectrum of independent electrons, raised by that much, where α is 30,000 to 200,000 cm⁻¹. α first reaches 10,000 cm⁻¹ at 7.10 eV and 100,000 cm⁻¹ at 8.35 eV.", "The cells' own indices are 1.454, 1.480, 1.481, 1.557, and those cells' mean density is 2.480 g/cm³."]}, "run_times": ["melt and quench on the learned potential PET-MAD-S 1.6, 6 runs (98 to 101 atoms): 2,945 to 5,083 s each on 4 vCPUs (AMD EPYC, Intel Xeon).", "r²SCAN+rVV10 relaxation in VASP, 6 runs (98 to 101 atoms): 247 to 1,398 s each on 16 vCPUs (AMD EPYC, Intel Xeon).", "r²SCAN response to a field in VASP, 4 runs (98 to 101 atoms): 908 to 2,475 s each on 16 vCPUs (AMD EPYC, Intel Xeon).", "r²SCAN+rVV10 force constants in VASP, 4 runs (98 to 101 atoms): 487 to 1,008 s each on 16 vCPUs (AMD EPYC, Intel Xeon).", "r²SCAN+rVV10 elastic constants in VASP, 6 runs (98 to 101 atoms): 761 to 1,319 s each on 16 vCPUs (AMD EPYC, Intel Xeon).", "HSE06 levels in VASP, 4 runs (98 to 101 atoms): 157 to 538 s each on 16 vCPUs (AMD EPYC, Intel Xeon).", "r²SCAN+U levels in VASP, 4 runs (98 to 101 atoms): 127 to 235 s each on 4 vCPUs (AMD EPYC).", "r²SCAN+U optical spectrum in VASP, 4 runs (98 to 101 atoms): 412 to 679 s each on 16 vCPUs (AMD EPYC, Intel Xeon)."]}